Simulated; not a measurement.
{"formula": "Au2Al2Bi", "space_group": "I4/mmm", "property": "Mössbauer parameters", "of": {"nucleus": "197Au"}, "method": {"name": "r²SCAN", "program": "dft", "known_error": "Those of linear gold(I) were 11 to 38% too small, and those of square-planar gold(III) up to 1.9 mm/s off, most of all where the measured one is near zero."}, "notes": ["Spin–orbit coupling is left out, which can move the gradients at and beside Au and Bi. In our tests it moved some heavy elements' by next to nothing, and Bi's in Bi₂Se₃ by over half.", "The line was fitted to shifts from −1.47 to +2.45 mm/s, so one outside that range may be further off."], "values": {"sites": {"Au": {"isomer_shift_mm_per_s": null, "quadrupole_splitting_mm_per_s": -1.56, "Vzz_1e21_V_per_m2": -14.7, "asymmetry": 0, "Vzz_axis": "along c (towards a neighbouring Au)"}}}, "structure": {"cell": {"a": 4.101, "c": 11.934}, "sites": [["Au", "4e", 0, 0, 0.3801], ["Al", "4d", 0, 0.5, 0.25], ["Bi", "2a", 0, 0, 0]], "relaxed_in": "r²SCAN", "starting_structure": "a calculated one from the Alexandria database"}, "ground_state": {"method": "r²SCAN", "program": "dft", "energy_above_hull_meV_per_atom": 105, "magnetic_order": "none"}, "notes_on_the_results": {"notes": ["The parameters are for atoms at rest. Velocities are for the γ ray of 77.3 keV. The splitting has the sign of eQVzz, for the ground level's tabulated quadrupole moment Q of +547 mb (Stone, IAEA, INDC(NDS)-0833, 2021).", "At Au the isomer shift comes out as +4.74 mm/s.", "By Löwdin's projections in the DFT code, Au's d orbitals hold 9.57 electrons, and dxy + dx²−y² − (dxz + dyz)/2 − dz² is +0.02, with z along the axis of Vzz. These counts move charge from anions to cations, so they compare only between sites with like neighbours, and to about 0.03 electron. A positive imbalance makes Vzz more positive, but uneven p orbitals, which aren't counted, often outweigh it.", "The isomer shift is against a source in Pt, from the density at the nucleus by a straight line that is fitted to the measured shifts of 12 sites. It misses those by nearly a fifth of their range, so the shift isn't given as a value."]}, "run_times": {"this_property": ["r²SCAN single point with electric field gradients (5 atoms, 4,000 k-points): 83 s on 4 vCPUs (Intel Xeon).", "r²SCAN single point with electric field gradients on a coarser k-mesh as a check (5 atoms, 1,944 k-points): 39 s on 4 vCPUs (Intel Xeon).", "r²SCAN single point (5 atoms, 864 k-points): 9 s on 4 vCPUs (AMD EPYC).", "Together these used 8.7 vCPU-minutes."]}}